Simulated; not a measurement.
{"formula": "Hf2CoIr", "space_group": "Fm-3m", "property": "optical response and colour of a metal", "method": {"name": "r²SCAN", "program": "dft", "known_error": "In our tests on 21 metals, its reflectance near 633 nm missed the measured one by 4 percentage points in the median, but by 19 to 28 in copper, TiN and AuAl₂, and in an earlier test by 38 in VN."}, "notes": ["The spectrum is that of independent particles, without local fields or spin–orbit coupling. The free electrons' damping isn't calculated, but taken as 0.1 eV. The transitions between bands are smeared by 0.1 eV, and their lifetimes, which would smooth peaks and dips, are left out.", "A reflectance is a flat surface's at normal incidence, and the colour is that of its mirror reflection in daylight. They and ε are means over polarisations. The film is free-standing and has that mean ε, and the sunlight is AM1.5G. The sphere is far smaller than the wavelength, and a value for a range is a mean over photon energy. The dip is the lowest clear local minimum from 390 to 750 nm, and its place is only rough.", "These are the figures of the magnetic order that is given, and can change much with that order. The plasma energy and colour can be far off if the moments are false. Its magnetic order, with its orbitals, has less symmetry than the structure, and so adds to any difference between polarisations. Domains, or warmth, would average that part out.", "The lowest plasmon is taken as the first energy at which ε₁ rises through zero with an ε₂ under 2, or under 5 if that zero is sharp. The strongest peak of energy loss can lie far higher. Over 8 eV ε₁ often grazes zero, so the plasmon can be many eV wide, and another zero could have counted. Its energy hasn't been tested against measurement.", "The remaining notes are on the crystal's structure and ground state.", "r²SCAN can give a metal moments that are too large, or that the real one lacks, and can choose the wrong order."], "caution": "The crystal's structure or ground state is in some doubt; see the notes after the results.", "structure": {"cell": {"a": 6.455}, "sites": [["Hf", "8c", 0.25, 0.25, 0.25], ["Co", "4a", 0, 0, 0], ["Ir", "4b", 0.5, 0.5, 0.5]], "relaxed_in": "r²SCAN", "starting_structure": "a calculated one from the Alexandria database"}, "values": {"unscreened_plasma_energy_of_free_electrons_eV": 3.14, "lowest_plasmon_eV": 16.14, "interband_onset_eV": null, "reflectance_percent": {"450 nm": 40, "550 nm": 53, "633 nm": 54, "650 nm": 53}, "permittivity_at_633_nm": {"ε1": 9.5, "ε2": 27}, "dip_in_reflectance": {"wavelength_nm": 450, "reflectance_percent": 40}, "interband_ε2": {"0.5 eV": 36, "0.75 eV": 37, "1 eV": 23, "1.25 eV": 16, "1.5 eV": 19, "2 eV": 27, "3 eV": 15, "5 eV": 14}, "colour_CIELAB": {"L*": 77, "a*": 1, "b*": 12, "C*": 12}, "sunlight_absorbed_by_an_opaque_piece_percent": 49, "daylight_through_a_10_nm_film_percent": 24, "width_of_hyperbolic_range_eV": null, "absorption_of_a_small_sphere_in_water_um2_per_um3": {"400 to 700 nm": 12, "700 to 1350 nm": 5.4}, "mean_interband_ε2_from_800_to_2500_nm": 25}, "ground_state": {"method": "r²SCAN", "program": "dft", "energy_above_hull_meV_per_atom": 0, "magnetic_order": "antiferromagnetic", "kind_of_order_is_decided_in_this_method": false}, "notes_on_the_results": {"notes": ["The free electrons' plasma energy is 3.14 eV (3.2 at 45° from b, 3.2 at 35° from a and 3.1 at 55° from b). The mean ε₁ first rises through zero at 1.07 eV, but with an ε₂ of 20 that is too damped to count as a plasmon. The lowest zero that is sharp, or has little loss, is the plasmon at 16.14 eV.", "Up to 8 eV, the mean ε₂ of the transitions between bands has local peaks of 27 at 2.0 eV, 15 at 3.2 eV and 16 at 5.2 eV. It is already over 1 at 0.3 eV, the lowest energy that is looked at, so no onset is given. A clear window, in which it stays under 1 just above the plasmon, is looked for only where the plasmon lies under 5 eV.", "At 633 nm, depending on the polarisation, the reflectance runs from 53 to 58%, a contrast of 5 points.", "Between 0.5 and 5 eV, a small sphere of it in water absorbs with its most prominent peak at 2.52 eV, where its cross-section for each volume is 17 μm² per μm³ and ε is 1.4 + 12i for the polarisation that absorbs most. By 5 eV that cross-section has risen further, to 32. The sphere's plasmon needs ε₁ near −3.5 and a small ε₂.", "From 2.08 eV to 2.18 eV, ε₁ is negative for one polarisation and positive for another, and that is the widest of several such stretches. But to count as hyperbolic it has to be larger in size than ε₂ in both, and no such range is 0.05 eV wide. Within that stretch it comes nearest at 2.12 eV, where ε is −0.08 + 21i at 55° from b and 2.4 + 25i at 36° from a.", "The order of its spins splits polarisations that the structure makes alike, so its contrast between polarisations and any hyperbolic range may owe something to that order, and aren't given as values.", "The remaining notes are on the crystal's structure and ground state.", "The magnetic order is undecided, since the lowest states are too close to rank with confidence."]}, "run_times": {"this_property": ["r²SCAN single point with independent-particle optics (8 atoms, 1,728 k-points, 81 empty bands, spin-polarised): 19 min on 16 vCPUs (AMD EPYC)."]}}